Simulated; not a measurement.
{"formula": "BaLaTcN4", "space_group": "P2_1/m", "property": "effective masses", "method": {"name": "r²SCAN without spin–orbit coupling or phonons, as the bare bands' conductivity masses, averaged over each edge's carriers at 300 K", "program": "The DFT code and BoltzTraP2 26.3.1", "known_error": "We have no test on bands as narrow as its holes', whose masses depend strongly on the functional, and whose real carriers often hop as small polarons, while in our tests the electrons' masses of 12 semiconductors were 8% off HSE06's."}, "notes": ["A carrier's mass is the harmonic mean over directions.", "The distance to the next band is the least at one k-point, among the states within 0.1 eV of the edge.", "Coordinates of k are in the reciprocal axes of the conventional cell.", "The remaining notes are on the crystal's structure and ground state.", "The gap in r²SCAN is typically 20 to 30% too narrow, by our tests."], "values": {"electron_mass_mₑ": 1.4, "electron_masses_by_direction_mₑ": {"along b": 0.95, "at 5° from c": 1.0, "at 5° from the normal to the bc plane": 6.4}, "electron_density_of_states_mass_mₑ": 2.5, "effective_density_of_conduction_states_at_300_K_per_cm3": 9.6e+19, "conduction_bottom_at": "near k = (0.11, 0, −0.01)", "distance_to_the_next_conduction_band_eV": 0.33, "hole_mass_mₑ": 6.5, "hole_masses_by_direction_mₑ": {"along b": 4.3, "at 8° from [101]": 6.7, "at 19° from [10−1]": 12}, "hole_density_of_states_mass_mₑ": 7.6, "effective_density_of_valence_states_at_300_K_per_cm3": 5.2e+20, "valence_top_at": "zone-boundary point k = (0.5, 0, 0)", "distance_to_the_next_valence_band_eV": 0.0}, "structure": {"cell": {"a": 6.176, "b": 5.883, "c": 7.469, "beta": 106.98}, "sites": [["Ba", "2e", 0.2155, 0.25, 0.4274], ["La", "2e", 0.28, 0.25, 0.9472], ["Tc", "2e", 0.7402, 0.25, 0.8202], ["N", "2e", 0.9195, 0.25, 0.0549], ["N", "2e", 0.9245, 0.25, 0.6717], ["N", "4f", 0.4469, 0.5076, 0.2158]], "relaxed_in": "r²SCAN", "starting_structure": "a calculated one from the Alexandria database"}, "ground_state": {"method": "r²SCAN", "program": "dft", "energy_above_hull_meV_per_atom": 0, "magnetic_order": "none"}, "run_times": {"this_property": ["r²SCAN single point with band energies, 6 runs (14 atoms, 36 k-points): from 6 s (bands at 59 k-points) to 24 s (bands at 320 k-points) on 16 vCPUs, summing to 93 s.", "r²SCAN single point with band energies (14 atoms, 36 k-points, bands at 1 k-point): 21 s on 4 vCPUs (Intel Xeon).", "BoltzTraP2, band interpolation and Boltzmann transport (14 atoms, 7 bands, 630 irreducible k-points): 24 s on 4 vCPUs (AMD EPYC).", "Together these used 28 vCPU-minutes."]}}